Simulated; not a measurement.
{"formula": "V2Rh3Ir3", "space_group": "Amm2", "property": "surface energy and work function", "of": {"face": "(1 0 0)", "terminations": ["VRhIr2, with VRh2Ir at 2.15 Å beneath it as cut", "VRh2Ir, with VRhIr2 at 2.15 Å beneath it as cut"]}, "method": {"name": "r²SCAN on a slab", "program": "dft", "known_error": "In our r²SCAN tests, work functions were 0.2 eV too low on average and up to 0.7 (37 faces of 16 crystals), and five elements' mean surface energies within 21% of measurement; compounds' are untested."}, "notes": ["The surface stress is rough: in our test on one face of a metal, it went from 0.8 to 1.9 N/m with the mesh and the thickness.", "The slab's two sides differ, so its energy and stress are their means, and any pair of numbers is in the order of the terminations.", "The slab is bare and stoichiometric. A learned potential (PET-OMat) chose its cut and starting positions, from which r²SCAN relaxed it, with its middle held. A reconstruction may have been missed, and no other thickness was tried.", "The values leave out spin–orbit coupling."], "structure": {"cell": {"a": 4.304, "b": 5.401, "c": 9.356}, "sites": [["V", "2a", 0, 0, 0], ["V", "2b", 0.5, 0, 0.3335], ["Rh", "2a", 0, 0, 0.4997], ["Rh", "4e", 0.5, 0.2494, 0.0821], ["Ir", "2b", 0.5, 0, 0.8342], ["Ir", "4d", 0, 0.2483, 0.2497]], "relaxed_in": "r²SCAN", "starting_structure": "a calculated one from the Open Quantum Materials Database", "slab": {"atoms": 24, "thickness_A": 12.9, "surface_cell": {"a": 5.4, "b": 5.4, "gamma": 60.0}}}, "values": {"mean_surface_energy_J_per_m2": 2.67, "work_function_eV": [5.29, 5.14], "mean_tensile_surface_stress_averaged_over_directions_N_per_m": 3.0, "outer_atoms_move_out_from_slab_middle_A": [{"V": -0.15, "Rh": 0.01, "Ir": -0.06}, {"V": -0.17, "Rh": -0.01, "Ir": -0.07}]}, "ground_state": {"method": "r²SCAN", "program": "dft", "energy_above_hull_meV_per_atom": 0, "magnetic_order": "none"}, "notes_on_the_results": {"notes": ["The cut breaks 11.9 V–Ir (2.65 Å), 11.9 V–Rh (2.65 to 2.66 Å), 7.9 Ir–Ir (2.67 Å), 7.9 Rh–Ir (2.66 Å) and 7.9 Rh–Rh (2.66 Å) bonds per nm², for the two new faces together."]}, "run_times": {"this_property": ["The learned potential PET-OMat, first guess at the structure, which DFT may not use (8 atoms): 5 s on 4 vCPUs (AMD EPYC).", "The learned potential PET-OMat, screening and relaxations of candidate slabs, 3 runs (at most 112 atoms): from 44 s (1 face) to 2.3 min (12 faces) on 16 vCPUs, summing to 4.0 min.", "r²SCAN relaxation in a fixed cell, 3 runs (24 atoms, cell with vacuum): from 28 s (63 k-points, 6 steps) to 41 s (63 k-points, 5 steps) on 16 vCPUs, summing to 1.7 min.", "r²SCAN single point, 6 runs: from 14 s (8 atoms, 1,600 k-points) to 61 s (24 atoms, 130 k-points, cell with vacuum) on 16 vCPUs, summing to 2.8 min.", "Together these used 2.3 vCPU-hours.", "These runs were for 3 cuts of its faces together."]}}